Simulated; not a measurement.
{"formula": "AgAlO2", "space_group": "P6_3/mmc", "property": "point defect", "of": {"defect": "interstitial Al"}, "method": {"name": "HSE06 supercell at one k-point, with the atoms held where r²SCAN left them after a search in PBEsol, and corrected for its size", "program": "VASP 6.6.1, with our DFT code for the band gap and the permittivities, and pydefect 0.10.1 for the correction", "known_error": "This sort of defect wasn't checked systematically, but donors' levels deeper than 0.1 eV were 0.3 eV from measured ones on average, and anion vacancies' 0.5 eV."}, "notes": ["Charges from +3 to −1 were calculated, in a supercell of 96 atoms whose images lie 10.0 Å apart. There, at one mean-value k-point, away from Γ, VASP relaxed twelve defect structures with PBEsol, and then, with r²SCAN, the best at each charge that the defect held. A relaxation stops, often at its first step in the second functional, once it is predicted to gain under 4 meV more in the first or 8 meV in the second, and that gain is counted. One that runs out of steps may have up to 50 meV left. The size correction (after Kumagai and Oba) uses a static permittivity of 8.1 to 11.0 by axis.", "Each charge's spin was chosen in PBEsol, at a k-point that splits degenerate levels, so a higher one may be the true one. Only its likeliest places were calculated, so a lower one may have been missed. Only the nearest neighbours are listed, so longer bonds may be left out.", "The remaining notes are on the crystal's structure and ground state.", "r²SCAN puts Cu's and Ag's filled d levels too high, so such a compound's gap is typically 0.8 to 1.5 eV too narrow, and can close."], "caution": "Some of these results are doubtful; see the notes after them.", "values": {"host_band_gap_eV": 2.84, "stable_charges": [3, 2, 1, 0], "transition_levels": [{"charges": "+3/+2", "above_valence_band_eV": 0.65, "below_conduction_band_eV": 2.19}, {"charges": "+2/+1", "above_valence_band_eV": 1.12, "below_conduction_band_eV": 1.72}, {"charges": "+1/0", "above_valence_band_eV": null, "below_conduction_band_eV": null}]}, "structure": {"cell": {"a": 2.88, "c": 12.26}, "sites": [["Ag", "2c", "1/3", "2/3", 0.25], ["Al", "2a", 0, 0, 0], ["O", "4f", "1/3", "2/3", 0.0779]], "relaxed_in": "r²SCAN", "starting_structure": "a measured one from the Crystallography Open Database"}, "ground_state": {"method": "r²SCAN", "program": "our DFT code", "energy_above_hull_meV_per_atom": 0, "magnetic_order": "none"}, "notes_on_the_results": {"notes": ["VASP then ran HSE06 on four of the defect's structures and on the perfect cell, with the atoms held. Those are the states that were stable in r²SCAN or might become so, and the hybrid hasn't tested any other charge. The valence-band top is the perfect cell's highest level, moved by r²SCAN's step from its k-point to the true top, and the gap of 2.8 eV is HSE06's by our DFT code.", "A carrier is widely spread in the hybrid. In so small a cell its exchange with itself and the size correction then make its level too deep, so that isn't settled.", "As the Fermi level rises through the gap, the defect's charge goes from +3 to +2, then +1, then 0. (+3/+2) lies 0.65 eV above the valence-band top and 2.19 eV below the conduction-band bottom. (+2/+1) lies 1.12 eV above the valence-band top and 1.72 eV below the conduction-band bottom. (+1/0) isn't settled, and came out 2.66 eV above the valence-band top and 0.18 eV below the conduction-band bottom. No negative state was found to be stable in the gap.", "Counting from the valence-band top, the study from r²SCAN's energies, in the same gap, has (+3/+2) at 0.91 eV; (+2/+1) at 1.38 eV; (+1/0) not settled.", "At a charge of +3, it has 3 O at 1.74 Å, and one Al atom has moved 1.4 Å away from it. At a charge of +2, with one unpaired electron, it has 3 O at 1.79 Å. At a charge of +1, it has 3 O at 1.80 Å. At a charge of 0, with one unpaired electron and 32% of the atoms' spin on three Ag, it has 3 O at 1.81 Å.", "At a charge of 0 a carrier has a wide orbital, which in so small a cell gains up to 0.12 eV too much by exchange with itself, so it may be bound that much less.", "HSE06 often makes so wide a gap too narrow, by a few tenths of an eV or, in the widest, by over 2 eV, so levels may lie further from one edge or both than is given, and one just inside the true gap may be missed."]}, "run_times": {"this_property": ["Our DFT code, r²SCAN single point (8 atoms, 128 k-points): 5 s on 4 vCPUs (AMD EPYC).", "Our DFT code, HSE06 single point with band energies (8 atoms, 128 k-points, bands at 2 k-points): 14 s on 16 vCPUs (AMD EPYC).", "Our DFT code, r²SCAN single point with band energies (8 atoms, 300 k-points, bands at 4 k-points): 5 s on 4 vCPUs (AMD EPYC).", "Our DFT code, r²SCAN DFPT Γ-point phonons, permittivity and Born charges with their ground state (8 atoms, 300 k-points, further k-points of its own for the field's response): 13 s on 16 vCPUs (AMD EPYC).", "pydefect, finite-size charge corrections, 18 runs: 2 to 3 s each on 4 vCPUs, summing to 41 s.", "Its runs, timed or not, include those on the perfect crystal, and the semilocal search for the defect's structures."]}}